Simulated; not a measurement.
{"formula": "La2MgZn3", "space_group": "P-3m1", "property": "optical response and colour of a metal", "method": {"name": "r²SCAN", "program": "dft", "known_error": "In our tests on 21 metals, its reflectance near 633 nm missed the measured one by 4 percentage points in the median, but by 19 to 28 in copper, TiN and AuAl₂, and in an earlier test by 38 in VN."}, "notes": ["The spectrum is that of independent particles, without local fields or spin–orbit coupling. The free electrons' damping isn't calculated, but taken as 0.1 eV. The transitions between bands are smeared by 0.1 eV, and their lifetimes, which would smooth peaks and dips, are left out.", "A reflectance is a flat surface's at normal incidence, and the colour is that of its mirror reflection in daylight. They and ε are means over polarisations. The film is free-standing and has that mean ε, and the sunlight is AM1.5G. The sphere is far smaller than the wavelength, and a value for a range is a mean over photon energy.", "r²SCAN misplaces the f levels of La, so the transitions from or to them are unreliable.", "The lowest plasmon is taken as the first energy at which ε₁ rises through zero with an ε₂ under 2, or under 5 if that zero is sharp. The strongest peak of energy loss can lie far higher. Over 8 eV ε₁ often grazes zero, so the plasmon can be many eV wide, and another zero could have counted. Its energy hasn't been tested against measurement."], "structure": {"cell": {"a": 5.063, "c": 12.853}, "sites": [["La", "1a", 0, 0, 0], ["La", "1b", 0, 0, 0.5], ["La", "2d", "1/3", "2/3", 0.1862], ["Mg", "2d", "1/3", "2/3", 0.6595], ["Zn", "2c", 0, 0, 0.2588], ["Zn", "2d", "1/3", "2/3", 0.4197], ["Zn", "2d", "1/3", "2/3", 0.9016]], "relaxed_in": "r²SCAN", "starting_structure": "a guess, made by putting other elements into a known structure and scaling its cell"}, "values": {"unscreened_plasma_energy_of_free_electrons_eV": 2.6, "least_unscreened_plasma_energy_over_polarisations_eV": 2.45, "polarisation_of_plasmon_and_onset": "along c", "lowest_plasmon_eV": 12.13, "interband_onset_eV": null, "reflectance_percent": {"450 nm": 59, "550 nm": 64, "633 nm": 65, "650 nm": 65}, "permittivity_at_633_nm": {"ε1": -9.9, "ε2": 22}, "interband_ε2": {"0.5 eV": 97, "0.75 eV": 57, "1 eV": 41, "1.25 eV": 37, "1.5 eV": 31, "2 eV": 21, "3 eV": 8.6, "5 eV": 5.8}, "plasmonic_quality_−ε1/ε2_at_633_nm": 0.45, "colour_CIELAB": {"L*": 84, "a*": 0, "b*": 4, "C*": 4}, "sunlight_absorbed_by_an_opaque_piece_percent": 36, "daylight_through_a_10_nm_film_percent": 24, "width_of_hyperbolic_range_eV": 0.0, "absorption_of_a_small_sphere_in_water_um2_per_um3": {"400 to 700 nm": 20, "700 to 1350 nm": 4.3}, "mean_interband_ε2_from_800_to_2500_nm": 49}, "ground_state": {"method": "r²SCAN", "program": "dft", "energy_above_hull_meV_per_atom": 36, "magnetic_order": "none"}, "notes_on_the_results": {"notes": ["The free electrons' plasma energy is 2.60 eV (2.4 across c and 2.9 along c). The plasmon is given for light polarised along c, where the crystal conducts best. That polarisation's ε₁ first rises through zero at 0.33 eV, but with an ε₂ of 97 that is too damped to count as a plasmon. The lowest zero that is sharp, or has little loss, is the plasmon at 12.13 eV.", "For light polarised along c, the ε₂ of the transitions between bands is already over 1 at 0.3 eV, the lowest energy that is looked at, so no onset is given. A clear window, in which it stays under 1 just above the plasmon, is looked for only where the plasmon lies under 5 eV.", "The absorption of a small sphere of it in water has no strong, clear peak between 0.5 and 5 eV, but rises to 93 μm² per μm³ by 5 eV. The sphere's plasmon needs ε₁ near −3.5 and a small ε₂.", "From 0.49 eV to 0.56 eV, ε₁ is negative for one polarisation and positive for another. But to count as hyperbolic it has to be larger in size than ε₂ in both, and no such range is 0.05 eV wide. Within that stretch it comes nearest at 0.53 eV, where ε is −7.9 + 97i across c and 6.8 + 103i along c."]}, "run_times": {"this_property": ["r²SCAN single point with independent-particle optics (12 atoms, 243 k-points, 197 bands, k·p interpolation between the k-points): 2.2 min on 4 vCPUs (AMD EPYC)."]}}